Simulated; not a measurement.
{"film": "amorphous Ga–Zn oxide (Ga:Zn = 1:1)", "defect": "an oxygen vacancy", "method": "Plane-wave PAW DFT in VASP 6.6.1, with the potentials In_d, Ga_d_GW, Zn, O and H, at 450 eV, in a periodic amorphous cell of about 72 metal atoms, made self-consistent at the one k-point (¼, ¼, ¼). Each run begins with a rough one in PBEsol, which in a charged cell gives a BRMIX warning, as it starts from neutral atoms. Every run is a single point at a structure that r²SCAN relaxed in our DFT code, in a cell that a learned potential had quenched. A defect's structure is a minimum from a search about one site. It needn't be the lowest there, nor its charge the stable one. The cell has one defect for about 100 O, and a uniform background cancels any charge. Its O are matched to the perfect film's by the least movement, which also names any vacant site, and a distance from the defect is from the nearest of that site and its H. r²SCAN and LAK are meta-GGAs, and HSE06 is a screened hybrid. A shift is a core electron's binding energy, as XPS sees it, less its element's mean in the perfect cell. An initial-state shift has no hole, and is that of the depth of r²SCAN's 1s level, for the metals too. A shift with the hole comes from the cost in total energy of taking an electron from one atom's O 1s, In 3d, Ga 2p or Zn 2p shell and out of the cell, while the valence electrons relax, without spin, and the atoms and the other core electrons are held. That cost less the 1s level's depth is set against its mean over eight O, or two atoms of that metal, drawn at random from the perfect cell, and the difference is added to the initial-state shift. A defect's cell is aligned with the perfect one on the levels of the half of the atoms that lie furthest from the defect. The atoms described are any hydroxyl's O, the nearest metal to any H on metal and, where electrons are trapped, the nearby metal or pair of metals whose spheres gain most s electrons in r²SCAN. Beside an H, those must also match the metals that hold the electrons in our DFT code. If that leaves no O or no metal, the most changed one is added, which is that within 4 Å whose 1s level the defect moves most, up or down. In, Ga and Zn count as bonded to O within 2.65, 2.35 and 2.5 Å, and to H within 2.45, 2.2 and 2.25, and H to O within 1.3.", "film's_making": "The film is modelled by 8 cubic, periodic and stoichiometric cells of 162 atoms, with no surface and no hydrogen of their own. A learned potential cooled each from a melt, at 10 K/ps from 1,900 to 700 K, at no pressure. r²SCAN relaxed the cells to zero pressure, though a cube keeps a shear stress of about 1 GPa, and aged them: it put a vacancy (neutral, and +2) or a proton at each O, or a hydride beside each metal atom, relaxed, undid that and relaxed again, and kept any form that was over 0.04 eV lower with no O–O or metal–metal bond. A wider search can still find lower ones. A sputtered or ALD film isn't made so, and its structure may differ.", "known_errors": "An initial-state shift can have the wrong sign beside a defect: in our first 450 or so defects, r²SCAN's hole added 0.4 to 1.0 eV at a hydroxyl, and took 0.3 to 1.0 eV from a metal with trapped electrons, 0.2 ± 0.1 from a hydride's metal and 0.1 ± 0.2 from an O beside a vacancy. Beside a charged defect that was alone, with no free carriers, the shifts would be roughly 0.2 eV higher for each positive charge and lower for each negative one, which can be 100% of them, and that isn't added. The few drawn atoms leave the zero of the shifts with a hole unsure by about 0.04 eV, or 8% of a shift of 0.5 eV. In five defects' cells, a cutoff of 600 eV or four k-points moved r²SCAN's shifts by at most 0.01 eV, or 2% of their mean size. Between gases, such shifts were within about 5% of those of PySCF with all electrons, though each metal had only two or three gases. No larger cell was tried, and no second code has repeated a film.", "lab_check": "Against hydroxyls' measured O 1s shifts in eight crystalline hydroxides and oxyhydroxides, r²SCAN's were 14% (0.16 eV) off on average, mostly too small, which passes our bar of 25%. LAK's and HSE06's were 12% off. In amorphous InGaZnO₄, ZnGa₂O₄ and ZnAl₂O₄, seven separations of O 1s from a metal's line, less the same in that metal's own oxide, were 92% (0.23 eV) off in r²SCAN, which misses that bar, though the sources themselves scatter by 0.1 to 0.3 eV. The shifts of metal–metal bonds in GaSe and InSe had the right sign and were 33% too small, but are too few for a test. No shift at a vacancy or a hydride was checked.", "series": "XPS shifts: oxygen vacancies in amorphous Ga–Zn oxide (Ga:Zn = 1:1)", "cell": {"name": "cell 3, site 80", "atoms_with_no_defect": "Ga36 Zn36 O90", "side_Å": 12.71, "film's_density_g/cm³": 5.17}, "charge": "0", "metals_about_the_vacant_site_in_the_perfect_film": "Ga2Zn", "atoms_within_4_Å_of_the_defect_or_described_below,_by_their_numbers_in_this_cell,_xyz_in_Å": "the vacant site: 0.00 0.00 0.00; Ga 8: 0.59 -0.50 -1.28; Ga 24: 0.69 -0.58 1.35; Zn 39: -2.12 0.77 0.12; O 157: -2.35 -1.22 0.64; O 76: -0.57 -0.63 2.71; O 83: 1.46 0.96 -2.24; O 101: -0.63 -0.84 -2.69; O 125: 1.50 -2.18 -1.42; O 102: 2.01 0.40 2.23; O 143: 0.88 -2.49 1.49; O 115: -1.76 1.79 1.74; O 118: -1.66 2.24 -1.35; Zn 55: 0.20 2.58 -1.97; O 100: 1.37 3.05 -0.58; Ga 23: 0.99 -3.44 -0.13; O 111: 3.57 0.40 -0.55; Ga 30: -1.20 0.96 3.31; Zn 67: -2.48 -0.95 -2.54; Ga 33: 2.98 2.13 -0.91; Zn 71: -1.96 -3.23 0.77; Zn 53: -2.61 -1.35 2.62; Zn 52: 3.66 0.78 1.41", "atoms": [{"line": "O 1s of atom 157", "is": "the most changed O within 4 Å", "neighbours_(and_how_many_O_each_metal_has)": "Ga at 1.91 Å (5 O), Zn at 2.01 Å (5 O), Zn at 2.06 Å (4 O), Zn at 2.07 Å (4 O)", "from_the_defect_Å": 2.72, "in_the_perfect_film": "Ga at 1.88 Å (5 O), Zn at 1.96 Å (5 O), Zn at 2.00 Å (4 O), Zn at 2.13 Å (5 O)", "moved_from_there_Å": 0.16, "initial-state_shift_in_r²SCAN_eV": -0.13, "of_which_the_change_from_the_perfect_film_eV": 0.32, "shift_with_the_hole_eV": {"r²SCAN": -0.46, "LAK": -0.47, "HSE06": -0.47}}, {"line": "Ga 2p of atom 8", "is": "a metal with a share of the trapped electrons", "neighbours": "O at 1.89, 1.92 and 1.96 Å; nearest metal Ga at 2.63 Å", "from_the_defect_Å": 1.49, "in_the_perfect_film": "O at 1.82, 1.83, 1.86 and 1.87 Å; nearest metal Ga at 3.13 Å", "moved_from_there_Å": 0.37, "s_electrons_gained_in_r²SCAN": 0.09, "initial-state_shift_in_r²SCAN_eV": 0.36, "of_which_the_change_from_the_perfect_film_eV": 0.3, "shift_with_the_hole_eV": {"r²SCAN": -0.04, "LAK": -0.06, "HSE06": -0.05}}, {"line": "Ga 2p of atom 24", "is": "a metal with a share of the trapped electrons", "neighbours": "O at 1.86, 1.87 and 1.92 Å; nearest metal Ga at 2.63 Å", "from_the_defect_Å": 1.62, "in_the_perfect_film": "O at 1.83, 1.83, 1.86 and 1.88 Å; nearest metal Ga at 3.04 Å", "moved_from_there_Å": 0.28, "s_electrons_gained_in_r²SCAN": 0.07, "initial-state_shift_in_r²SCAN_eV": 0.06, "of_which_the_change_from_the_perfect_film_eV": 0.22, "shift_with_the_hole_eV": {"r²SCAN": -0.34, "LAK": -0.4, "HSE06": -0.36}}], "other_atoms_within_4_Å": {"columns": "the atom (and its neighbours), its distance from the defect in Å, its initial-state shift in r²SCAN, and the change in that from the perfect film, in eV", "rows": ["Zn 39 (4 O, was 5 O) 2.26 0.72 0.71", "O 76 (Ga2Zn) 2.84 -0.53 -0.02", "O 83 (Ga3Zn, was Ga2Zn) 2.85 0.55 0.04", "O 101 (GaZn2) 2.89 -0.12 -0.03", "O 125 (Ga3) 3.00 0.34 -0.29", "O 102 (GaZn2) 3.03 -0.23 -0.15", "O 143 (Ga3) 3.03 0.26 -0.20", "O 115 (Ga2Zn) 3.06 0.35 0.23", "O 118 (GaZn3) 3.10 0.97 0.25", "Zn 55 (4 O) 3.26 0.18 0.15", "O 100 (GaZn2) 3.40 -0.41 -0.01", "Ga 23 (4 O) 3.58 0.06 -0.14", "O 111 (Ga2Zn) 3.64 -0.61 -0.14", "Ga 30 (4 O) 3.65 0.26 0.05", "Zn 67 (3 O) 3.67 0.67 0.09", "Ga 33 (5 O, was 4 O) 3.77 -0.12 -0.04", "Zn 71 (4 O) 3.86 0.18 0.20", "Zn 53 (5 O) 3.94 0.34 0.10", "Zn 52 (4 O) 4.00 0.02 -0.09"]}, "initial-state_shifts_in_r²SCAN_of_the_cell's_89_O": {"mean_change_from_the_perfect_film_of_the_11_within_4_Å_eV": 0.0, "greatest_eV": {"here": 1.09, "at_the_same_sites_in_the_perfect_film": 1.06}, "number_over_+0.8_eV": {"here": 6, "at_the_same_sites_in_the_perfect_film": 5}}, "mean_seconds_for_one_hole_on_16_vCPUs,_with_the_last_two_starting_from_r²SCAN's_orbitals": {"the start in PBEsol": 477, "r²SCAN": 446, "LAK": 441, "HSE06": 3768}, "run_times": ["r²SCAN ground state, with core levels and field gradients, in VASP, 2 runs (161 to 162 atoms): 385 to 600 s each on 16 vCPUs (AMD EPYC, Intel Xeon).", "single points with a core hole in r²SCAN, then LAK, then HSE06, in VASP, 3 runs (161 atoms): 3,727 to 7,250 s each on 16 vCPUs (AMD EPYC, Intel Xeon).", "LAK ground state, with core levels and field gradients, in VASP (161 atoms): 662 s on 16 vCPUs (AMD EPYC).", "HSE06 ground state, with core levels and field gradients, in VASP (161 atoms): 3,544 s on 16 vCPUs (AMD EPYC)."]}